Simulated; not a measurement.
{"formula": "TaO(PO4)", "space_group": "Cc", "property": "Pockels effect", "method": {"name": "r²SCAN perturbation theory for χ⁽²⁾, the Raman tensors, the Born charges and the vibrations at Γ, in a clamped cell at 0 K and at low optical frequency", "program": "The DFT code, with our own scripts for combining those by Veithen, Gonze and Ghosez's formula", "known_error": "In our tests on ten bulk crystals with gaps over 1.5 eV in r²SCAN, a main entry was typically 16% from the measured one and 0.6 to 1.3 times it, but three or four times off against films of AlN and GaN, and other entries were rougher."}, "notes": ["r is in Voigt's notation, with x along a, y along b and z normal to both. Symmetry gives the entries that aren't listed, and all change sign in the inverted crystal.", "Each largest value is over all polarisations of the light and directions of the field. The field's sense, which isn't given, is the one that makes r positive, and its parts' signs follow that.", "A field E changes the refractive index n by −n³rE/2.", "A direction in square brackets is a lattice vector's.", "The electrons' and the ions' parts are given for the six largest entries only.", "The values leave out spin–orbit coupling.", "The remaining notes are on the crystal's structure and ground state.", "In a wide-gap oxide of Ti, V, Nb, Ta, Mo or W, the gap in r²SCAN is typically 0 to 15% below the measured edge of absorption, by our tests."], "caution": "The crystal's structure or ground state is in some doubt; see the notes after the results.", "values": {"largest_r_pm_per_V": 109, "largest_n3r_pm_per_V": 984, "largest_n3r_over_the_permittivity_along_the_field_pm_per_V": 13.8, "of_the_largest_r": {"light_polarised": "along [101]", "field": "along [101]", "electrons_part_pm_per_V": 1.62, "ions_part_pm_per_V": 107.0, "clamped_permittivity_along_the_field": 140.0, "vibrations_that_give_most": [{"frequency_cm-1": 50, "part_pm_per_V": 88.9, "kinetic_energy": "64% on Ta, 24% on O and 12% on P"}, {"frequency_cm-1": 144, "part_pm_per_V": 12.3, "kinetic_energy": "54% on Ta and 42% on O"}]}, "of_the_largest_n3r_over_the_permittivity": {"light_polarised": "along [101]", "field": "at θ = 77° from z and φ = 81° from x", "refractive_index": 2.085, "r_pm_per_V": 29.8, "electrons_part_pm_per_V": 0.44, "ions_part_pm_per_V": 29.3, "clamped_permittivity_along_the_field": 19.5, "vibrations_that_give_most": [{"frequency_cm-1": 50, "part_pm_per_V": 24.4, "kinetic_energy": "64% on Ta, 24% on O and 12% on P"}, {"frequency_cm-1": 144, "part_pm_per_V": 3.36, "kinetic_energy": "54% on Ta and 42% on O"}]}, "r_pm_per_V": {"r33": 74.8, "r31": 41.2, "r53": 34.8, "r13": 32.3, "r51": 20.6, "r11": 19.8, "r23": 10.5, "r21": 5.86, "r42": 0.61, "r62": 0.28}, "electrons_parts_pm_per_V": {"r33": 1.22, "r31": 0.47, "r53": 0.44, "r13": 0.43, "r51": 0.38, "r11": 0.46}, "ions_parts_pm_per_V": {"r33": 73.5, "r31": 40.7, "r53": 34.4, "r13": 31.9, "r51": 20.2, "r11": 19.4}, "refractive_indices_for_light_polarised": {"along b": 1.804, "at θ = 61° from z and φ = 180° from x": 1.855, "at θ = 29° from z and φ = 0° from x": 2.085}}, "structure": {"cell": {"a": 7.442, "b": 7.404, "c": 7.486, "beta": 120.39}, "sites": [["Ta", "4a", 0, 0.247, 0], ["P", "4a", 0.2432, 0.3734, 0.7435], ["O", "4a", 0.0731, 0.4941, 0.5761], ["O", "4a", 0.149, 0.2538, 0.8406], ["O", "4a", 0.2447, 0.1791, 0.2448], ["O", "4a", 0.337, 0.2547, 0.6453], ["O", "4a", 0.4144, 0.4925, 0.9125]], "relaxed_in": "r²SCAN", "starting_structure": "a calculated one from the Open Quantum Materials Database"}, "ground_state": {"method": "r²SCAN", "program": "dft", "energy_above_hull_meV_per_atom": 20, "magnetic_order": "none"}, "notes_on_the_results": {"notes": ["The electrons' response keeps r²SCAN's own gap, which is about 4.3 eV on its k-mesh, though a mesh can miss the band edges. The cell is clamped, as above its acoustic resonances, so the part that a piezoelectric strain adds is left out.", "An assumed error of 0.06 eV/Å² in the force constants could change the largest r by about 13.3 pm/V.", "The product n³r is largest for about the same light and field as r.", "An assumed error of 0.06 eV/Å² in the force constants could change the r in the largest n³r over the permittivity by about 3.65 pm/V.", "The remaining notes are on the crystal's structure and ground state.", "The crystal lies 20 meV per atom above another structure of this formula, one from the Materials Project in space group Pnma."]}, "run_times": {"this_property": ["r²SCAN DFPT Raman tensors and χ⁽²⁾ with their ground state (14 atoms, 3×3×3 k-mesh, 144-point k-mesh for the density and further k-points of its own for the field's response): 1.9 min on 16 vCPUs (Intel Xeon).", "r²SCAN DFPT Γ-point phonons, permittivity and Born charges with their ground state (14 atoms, 54 k-points, further k-points of its own for the field's response): 40 s on 16 vCPUs (Intel Xeon).", "Together these used 40 vCPU-minutes."]}}